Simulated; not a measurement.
{"formula": "VPt2Au", "space_group": "P4/mmm", "property": "magnetocrystalline anisotropy and orbital moments", "method": {"name": "r²SCAN with spin–orbit coupling, in the projected form, by second variation, summed by tetrahedra", "program": "dft", "known_error": "On 20 ferromagnetic metals in our tests, given their measured structures and orders, it had the measured easy direction for 16 and the anisotropy constant within a factor of two for 10, but another order can reverse its sign. r²SCAN has no unique form for spins that can tilt. On 60 random magnets with small cells, in the DFT code but with smearing, older PAW data and coarser k-meshes, the spin–orbit part in its multicollinear form, which we trust less, differed from the projected form's by a median of 21%, and had the other sign for 6. In the projected form, second variation came within 10% of self-consistent runs for 56 of the 58 of those that had both."}, "notes": ["With so heavy an element, second variation can be a third off a self-consistent result.", "The anisotropy is for 0 K, and includes the dipolar energy. We haven't tested the orbital moments against measurements.", "The remaining notes are on the crystal's structure and ground state.", "A non-collinear magnetic order, of which none was calculated, may be lower.", "r²SCAN can give a metal moments that are too large, or that the real one lacks, and can choose the wrong order."], "caution": "The crystal's structure or ground state is in some doubt; see the notes after the results.", "structure": {"cell": {"a": 2.777, "c": 7.975}, "sites": [["V", "1a", 0, 0, 0], ["Pt", "2h", 0.5, 0.5, 0.2239], ["Au", "1b", 0, 0, 0.5]], "relaxed_in": "r²SCAN", "starting_structure": "a calculated one from the Alexandria database"}, "values": {"anisotropy_constant_MJ_per_m3": 2.72, "anisotropy_energy_meV_per_magnetic_atom": 1.0, "easy_axis": "a", "hard_axis": "[0 0.11 1]", "direction_is_clear_of_the_k_point_error": true, "orbital_moments_μB": {"spins along a": {"V": 0.051}, "spins along [0 1 −0.01]": {"V": 0.055}}}, "ground_state": {"method": "r²SCAN", "program": "dft", "energy_above_hull_meV_per_atom": 49, "magnetic_order": "antiferromagnetic"}, "notes_on_the_results": {"notes": ["In the calculated order, spins are opposed in 3/4 of the V–V pairs at 2.78 Å and in half at 3.93 Å. The real crystal's pattern can be another.", "Spin–orbit coupling is added to the collinear state by second variation. In r²SCAN the spin moments within atomic spheres are V ±1.21 μB.", "The easiest direction is a. Spins along [0 1 −0.01] cost 1.04 meV per magnetic atom more, and along [0 0.11 1], the hardest, 1.12. The barrier between the first two is K = 2.72 MJ/m³, to within about 0.10 from the k-points and how they are summed. The order has less symmetry than the crystal, and this is for the domain whose spins are reversed by the shortest step along b and kept by that along a.", "In meV per magnetic atom, the energy along [0 1 −0.01] less that along a is made of +1.03 from spin–orbit coupling in second variation with smearing, +0.03 from removing the smearing and −0.01 from the dipolar fields between the atoms (without a sample's shape). Half the change in each element's spin–orbit energy is V −0.03, Pt +1.07, Au −0.03. That splits what two elements cause together equally between them, and would add up to the first part if second order were exact.", "Orbital moments are means over a site's atoms, projected on orthogonalised (Löwdin) atomic orbitals, in second variation, and positive where parallel to the atom's spin.", "The dipolar part is summed over the spin density of the run without spin–orbit coupling. It leaves out each atom's field on itself, taking an atom to be all the points that lie nearest to it.", "In its projected form, r²SCAN sees the spin density only along the direction that is being tested, so a tilt of the spins away from that direction has no exchange field.", "The finest k-mesh has 1,536 points. The directions' energies are summed on it by tetrahedra, which have no smearing but converge more slowly with the k-mesh. The density, the spin and orbital moments and the elements' shares have a Gaussian smearing of 0.1 eV. The PAW data and the cutoff, of 627 eV, are the defaults of the DFT code.", "The remaining notes are on the crystal's structure and ground state.", "In its magnetic order, a distortion strains the crystal by up to 0.5% and shifts atoms by up to 0.03 Å, which is averaged out in the structure that is given."]}, "run_times": {"this_property": ["r²SCAN single point (16 atoms, 192 k-points, spin-polarised): 3.3 min on 8 vCPUs (Intel Xeon).", "NumPy and SciPy, dipolar sum over the spin density: 24 s on 8 vCPUs (Intel Xeon).", "r²SCAN single point with force-theorem magnetic anisotropy, continued from the converged state (16 atoms, 192 k-points, 1,536-point k-mesh for the non-self-consistent bands, spin-polarised): 36 min on 8 vCPUs (Intel Xeon).", "Together these used 5.3 vCPU-hours."]}}